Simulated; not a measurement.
{"formula": "Hf4SnC2P", "space_group": "P-6m2", "property": "relaxed structure and formation energy", "method": {"name": "r²SCAN", "program": "dft", "known_error": "On alloys and other crystals with few anions or none in our tests, it missed measured formation enthalpies by 0.05 eV per atom and volumes by 1.5% on average. Its competing phases and elements may have used any of our builds. Put on one zero, their energies agreed within 0.13 meV per atom in nine of ten, but about one magnetic run in fifty ended in another state."}, "notes": ["A learned potential took the relaxation's first steps, and DFT finished it. No distortion of lower symmetry was looked for, except any that an order of spins or orbitals brings, so the crystal may be unstable against one.", "The values with spin–orbit coupling rest on a further run, with no atom moved. All the others leave it out.", "The hull is built from a list of measured and predicted phases of these elements, in the same method. Most of those were relaxed by a learned potential and then loosely by DFT, which in a few left the potential's cell as it was.", "In our tests the cohesive energies of 22 transition metals missed by 0.4 eV per atom on average, and a compound carries its elements' errors in proportion.", "The states at the Fermi level are averaged over about 0.1 eV.", "A label such as Hf1 counts that element's sites, in the structure's order.", "Our list of phases has no other structure of this formula, so none was compared.", "r²SCAN puts grey tin, the reference for Sn, about 0.1 eV per atom too far below white tin, the metal (against the real difference in Mehl et al., arXiv:2010.07168). So a metal's formation energy can be about 0.1 eV too high for each Sn atom, as our fit to measured intermetallics also finds, with a wide scatter. That changes its energy above the hull only where elemental Sn is a competing phase."], "structure": {"cell": {"a": 3.377, "c": 13.18}, "sites": [["Hf", "2g", 0, 0, 0.3668], ["Hf", "2h", "1/3", "2/3", 0.1797], ["Sn", "1a", 0, 0, 0], ["C", "2i", "2/3", "1/3", 0.2706], ["P", "1d", "1/3", "2/3", 0.5]], "relaxed_in": "r²SCAN", "before_relaxation": {"source": "a calculated one from the Open Quantum Materials Database", "space_group": "P-6m2", "cell": {"a": 3.378, "c": 13.26}, "sites": [["Hf", "2g", 0, 0, 0.3663], ["Hf", "2h", "1/3", "2/3", 0.18], ["Sn", "1a", 0, 0, 0], ["C", "2i", "2/3", "1/3", 0.2703], ["P", "1d", "1/3", "2/3", 0.5]]}}, "values": {"formation_energy_eV_per_atom": -1.043, "energy_above_hull_meV_per_atom": 27, "cohesive_energy_eV_per_atom": 6.96, "band_gap_eV": 0.0, "states_at_fermi_level_per_eV_per_atom": 0.22, "unenhanced_sommerfeld_coefficient_mJ_per_K2_per_mol_of_atoms": 0.52, "density_g_per_cm3": 11.33, "volume_Å3_per_atom": 16.27, "magnetic_order": "none", "formation_energy_with_spin_orbit_eV_per_atom": -1.043, "band_gap_with_spin_orbit_eV": 0.0, "states_at_fermi_level_with_spin_orbit_per_eV_per_atom": 0.23, "dimensions_of_bonding": 3, "is_polar": false, "nearest_neighbours_Å": {"Hf–C": 2.29, "Hf–P": 2.62, "Hf–Sn": 3.07}, "neighbours": {"Hf1": "3 C at 2.33 Å, 3 P at 2.62 Å and 10 Hf (3 at 3.14, 6 at 3.38 and 1 at 3.51 Å) [HfC₃P₃ octahedron, angles 80 to 93°]", "Hf2": "3 C at 2.29 Å, 3 Sn at 3.07 Å and 9 Hf (3 at 3.14 and 6 at 3.38 Å)", "Sn": "6 Hf at 3.07 Å and 6 Sn at 3.38 Å [anticuboctahedron]", "C": "6 Hf (3 at 2.29 and 3 at 2.33 Å)", "P": "6 Hf at 2.62 Å"}, "lowest_mixture_of_other_formulas": [{"formula": "Hf3SnC2", "space_group": "P6_3/mmc", "share_of_atoms": 0.75, "formation_energy_eV_per_atom": -0.948, "structure_is_by_analogy": true}, {"formula": "HfP", "space_group": "P6_3/mmc", "share_of_atoms": 0.25, "formation_energy_eV_per_atom": -1.437, "structure_is_from": "the Materials Project"}], "energy_above_that_mixture_meV_per_atom": 27}, "notes_on_the_results": {"notes": ["Through its 3 C and 3 P, Hf1 shares a face with 1 Hf, edges with 9 Hf, and corners with 9 Hf (Hf–C/P–Hf 136 to 179°). Through its 3 C, Hf2 shares edges with 3 Hf, and corners with 9 Hf (Hf–C–Hf 95 to 179°). That count leaves out Sn.", "The formation energy is relative to hcp Hf, grey Sn, graphite and black P (measured enthalpies usually start from red P or else from white P, which lies higher).", "No lower state came from starting with parallel spins."]}, "run_times": {"relaxation_and_ground_state": ["The learned potential PET-MAD, first guess at the structure, which DFT may not use (8 atoms): 10 s on 4 vCPUs (AMD EPYC).", "r²SCAN single point, 5 runs (8 atoms): from 11 s (363 k-points, light settings) to 25 s (900 k-points) on 4 vCPUs (AMD EPYC), summing to 85 s.", "r²SCAN relaxation (8 atoms, 363 k-points, 5 steps): 21 s on 4 vCPUs (AMD EPYC).", "r²SCAN relaxation (8 atoms, 900 k-points, 4 steps): 14 s on 16 vCPUs (AMD EPYC).", "r²SCAN single point with band energies (8 atoms, 432 k-points, bands at 144 k-points): 30 s on 4 vCPUs (AMD EPYC).", "r²SCAN single point with density of states (8 atoms, 243 k-points, 1,944-point k-mesh for the density of states): 28 s on 4 vCPUs (AMD EPYC).", "r²SCAN+SOC single point with density of states (8 atoms, 243 k-points, 1,944-point k-mesh for the density of states): 27 s on 16 vCPUs (AMD EPYC).", "Together these used 23 vCPU-minutes."]}}